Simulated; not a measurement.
{"formula": "Ba6Sb2AsI3", "space_group": "C2/m", "property": "electric field gradients and quadrupole couplings", "method": {"name": "r²SCAN+rVV10", "program": "dft", "known_error": "In our tests on 74 crystals, 83 quadrupole couplings of various elements lay typically 10% from the measured ones, and within 25% four times in five, though small ones can be far off."}, "notes": ["The gradients are for atoms at rest. Vzz is the tensor's principal value of largest size. A coupling is the size of eQVzz/h, for the isotope's tabulated quadrupole moment Q (Stone, IAEA, INDC(NDS)-0833, 2021). A site's number counts its element's sites in the structure's order.", "Spin–orbit coupling is left out, which can move the gradients at and beside Sb and I. In our tests it moved some heavy elements' by next to nothing, and Bi's in Bi₂Se₃ by over half.", "The remaining notes are on the crystal's structure and ground state.", "The gap in r²SCAN+rVV10 is typically 20 to 30% too narrow, by our tests."], "caution": "Some of these results are doubtful; see the notes after them.", "values": {"sites": {"Ba1": {"Vzz_1e21_V_per_m2": 3.94, "asymmetry": 0.01, "isotope": "137Ba", "quadrupole_coupling_size_MHz": 22.5, "highest_NQR_line_MHz": 11.2}, "Ba2": {"Vzz_1e21_V_per_m2": 3.64, "asymmetry": 0.01, "isotope": "137Ba", "quadrupole_coupling_size_MHz": 20.8, "highest_NQR_line_MHz": 10.4}, "Sb": {"Vzz_1e21_V_per_m2": 4.74, "asymmetry": 0.0, "isotope": "121Sb", "quadrupole_coupling_size_MHz": 62.3, "highest_NQR_line_MHz": 18.7}, "As": {"Vzz_1e21_V_per_m2": 3.04, "asymmetry": 0.0, "isotope": "75As", "quadrupole_coupling_size_MHz": 22.9, "highest_NQR_line_MHz": 11.4}, "I1": {"Vzz_1e21_V_per_m2": 3.19, "asymmetry": 0.91, "Vzz_axis": "at 60° to its shortest bond (to Ba)", "isotope": "127I", "quadrupole_coupling_size_MHz": 53.1, "highest_NQR_line_MHz": 14.3}, "I2": {"Vzz_1e21_V_per_m2": -2.94, "asymmetry": 0.55, "Vzz_axis": "at 58° to its shortest bond (to Ba)", "isotope": "127I", "quadrupole_coupling_size_MHz": 48.9, "highest_NQR_line_MHz": 13.9}}}, "structure": {"cell": {"a": 8.61, "b": 14.912, "c": 8.695, "beta": 109.29}, "sites": [["Ba", "4i", 0.2499, 0, 0.7861], ["Ba", "8j", 0.2321, 0.1607, 0.214], ["Sb", "4g", 0, 0.3334, 0], ["As", "2a", 0, 0, 0], ["I", "2d", 0, 0.5, 0.5], ["I", "4h", 0, 0.1688, 0.5]], "relaxed_in": "r²SCAN+rVV10", "starting_structure": "a calculated one from the Alexandria database"}, "ground_state": {"method": "r²SCAN+rVV10", "program": "dft", "energy_above_hull_meV_per_atom": 3, "magnetic_order": "none"}, "notes_on_the_results": {"notes": ["By Löwdin's projections, I1's p orbital along the axis of Vzz holds 1.78 electrons, and the two across it 1.79 each on average; I2's p orbital along the axis of Vzz holds 1.78 electrons, and the two across it 1.79 each on average. These counts move charge from anions to cations, so they compare only between sites with like neighbours, and to about 0.03 electron. In our tests an imbalance of under 0.2 electron followed the gradient poorly.", "Where the asymmetry is near 1, Vzz's sign and axis say little."]}, "run_times": {"this_property": ["r²SCAN+rVV10 single point with electric field gradients (12 atoms, 84 k-points): 16 s on 16 vCPUs (Intel Xeon).", "r²SCAN+rVV10 single point (12 atoms, 84 k-points): 36 s on 16 vCPUs (Intel Xeon).", "Together these used 14 vCPU-minutes."]}}